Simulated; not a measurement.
{"formula": "SmIr2Si2", "space_group": "I4/mmm", "property": "dilute substitutional solute", "of": {"solute": "Fe"}, "method": {"name": "r²SCAN supercell, relaxed in a fixed cell and corrected for its strain", "program": "our DFT code", "known_error": "In pure non-magnetic metals, plain r²SCAN missed 22 measured heats of solution by 0.13 eV on average and up to 0.5, 32 changes of volume by 0.6 Å³ and up to 3.8, with transition metals' the worst, and 18 bindings with a vacancy by 0.07 eV and up to 0.2, and all three heats at saturation were 0.3 to 0.7 eV too high; no compound was checked."}, "notes": ["One atom of Fe took the place of one of Ir or Si or Sm in a supercell of 60 atoms that repeats every 10.0 Å, and the atoms were relaxed in the fixed cell. Each of three unlike sites was calculated.", "The values leave out spin–orbit coupling.", "The remaining notes are on the crystal's structure and ground state.", "Sm is calculated as trivalent, with its 4f electrons held in the core, so their moment and levels are left out. Its PAW file is pslibrary's, regenerated with an added f projector that was set by agreement with VASP.", "The ground state's values with spin–orbit coupling are our DFT code's without it, plus the changes that VASP finds in r²SCAN, since our DFT code can't add it with our PAW files that hold 4f electrons in the core."], "caution": "The crystal's structure or ground state is in some doubt; see the notes after the results.", "values": {"replaces": "Ir", "heat_of_solution_from_its_element_eV": -0.23, "chemical_potential_of_the_replaced_atom_for_that_heat_from_its_element_eV": -1.72, "heat_of_solution_at_saturation_eV": -0.05, "change_of_volume_Å3_per_solute_atom": -2.6}, "structure": {"cell": {"a": 4.084, "c": 10.049}, "sites": [["Sm", "2a", 0, 0, 0], ["Ir", "4d", 0, 0.5, 0.25], ["Si", "4e", 0, 0, 0.3759]], "relaxed_in": "r²SCAN", "starting_structure": "a calculated one from the Materials Project"}, "ground_state": {"method": "r²SCAN", "program": "our DFT code", "energy_above_hull_meV_per_atom": 0, "magnetic_order_without_4f_moments": "none"}, "notes_on_the_results": {"notes": ["Its heat of solution on Ir is −0.23 eV, counted from ferromagnetic bcc Fe (space group Im-3m), so dissolving it gives off heat. That is for the growth of the host that favours the solute most, with a chemical potential, counted from the element at 0 K, of −1.72 eV for Ir, in equilibrium with solid Sm₂Ir₃Si₅ (structure by analogy) and solid Sm₂IrSi₃ (structure by analogy). The heat would be 0.70 eV on Si and 1.63 eV on Sm, in the growth that favours each. So those differences needn't be site preferences. The Fe prefers the site of Ir to that of Si by 1.82 eV where the host is grown poorest in Ir, the site of Si to that of Ir by 0.25 eV where it is poorest in Si, and the site of Ir to that of Si by 0.52 eV where it is poorest in Sm. At saturation the heat on Ir is −0.05 eV, with chemical potentials, counted from the elements at 0 K, of −0.13 eV for Fe and −1.66 eV for Ir, in equilibrium with solid SmFe₂Si₂ from the Materials Project. With little or no cost even then, it may dissolve far beyond the dilute limit, or form a compound that isn't listed. r²SCAN puts the magnetic metal Fe too low in energy beside many of its compounds, so a heat that is counted from it may be some tenths of an eV too high, above all where the solute loses its moment.", "With the Fe on Ir, relaxing moves the nearest atoms: 4 Si by 0.09 Å inwards. The Fe stays on the site, and as nearest neighbours has 4 Si at 2.31 Å. By the cell's stress and the host's bulk modulus, each atom of Fe would shrink the crystal by 2.6 Å³, or 15% of a mean atom's volume. The Fe has next to no moment.", "On Si the Fe would change the volume by +2.1 Å³, has a moment of 2.98 μB, and has 1 Si at 2.37 Å and 4 Ir at 2.50 Å. On Sm it would change the volume by −5.6 Å³, ends 0.61 Å off the site, has a moment of 3.28 μB, and has 2 Si at 2.61 Å and 4 Ir at 2.95 Å.", "No site between the atoms was calculated. Each cell was relaxed again after the Fe had been pushed 0.3 Å off its place, so that no symmetry could hold it. That lowered the cell's energy by 0.10 eV for the lone Fe on Sm, and the results above are for that form. A lower form may still have been missed. Zero-point motion and the entropy of vibrations are left out. The 4f electrons of Sm are held in the core, so their moments are left out, and their number can't change.", "The remaining notes are on the crystal's structure and ground state.", "Learned potentials relaxed some other structures of this formula and put them higher, and DFT didn't calculate them, so one may still be lower."]}, "run_times": {"this_property": ["Choice of a supercell: 2 s on 16 vCPUs (Intel Xeon).", "Our DFT code, r²SCAN single point (5 atoms, 1,728 k-points): 9 s on 4 vCPUs (Intel Xeon Platinum 8488C).", "Our DFT code, r²SCAN single point, 2 runs (5 atoms, 1,728 k-points): 17 to 18 s each on 4 vCPUs (Intel Xeon).", "Our DFT code, r²SCAN single point, 8 runs (60 atoms): from 51 s (16 k-points, spin-polarised) to 8.2 min (144 k-points, spin-polarised) on 16 vCPUs, summing to 27 min.", "Our DFT code, r²SCAN relaxation in a fixed cell, 14 runs (60 atoms, 16 k-points): from 16 s (4 steps) to 3.0 min (spin-polarised, 5 steps) on 16 vCPUs, summing to 17 min.", "Together these used 12 vCPU-hours.", "Its runs, timed or not, include those on the perfect crystal, but not any shared ones behind its elements' energies and its competing phases."]}}